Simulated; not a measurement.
{"formula": "SrNi2Fe2O7", "space_group": "I4/mmm", "property": "electric field gradients and quadrupole couplings", "method": {"name": "r²SCAN+U (U = 2.4 eV on Ni and 2.5 eV on Fe)", "program": "our DFT code", "known_error": "In our tests on 74 crystals, none a known magnet or with a U, 83 quadrupole couplings lay typically 10% from the measured ones, but small ones can be far off, and in four salts with nearly degenerate d orbitals Fe's Mössbauer splittings were mostly 1.6 to 3 times too large."}, "notes": ["The gradients are for atoms at rest. Vzz is the tensor's principal value of largest size. A coupling is the size of eQVzz/h, for the isotope's tabulated quadrupole moment Q (Stone, IAEA, INDC(NDS)-0833, 2021). A site's number counts its element's sites in the structure's order.", "The gradient at Ni is less sure than the known error says. In our repeats of gradients over 0.3 × 10²¹ V/m² that passed our other checks, our DFT code's and VASP's sizes differed by over a quarter at 17 of 48 sites of Ni and 12 of 44 of Ir, against 4% of all others.", "The remaining notes are on the crystal's structure and ground state.", "r²SCAN+U can choose the wrong magnetic order, or give one to a crystal that really has none."], "caution": "Some of these results are doubtful; see the notes after them.", "values": {"sites": {"Sr": {"Vzz_1e21_V_per_m2": 3.54, "asymmetry": 0.97, "isotope": "87Sr", "quadrupole_coupling_size_MHz": 26.1, "highest_NQR_line_MHz": 3.99}, "Ni": {"Vzz_1e21_V_per_m2": 2.09, "asymmetry": 0.59, "isotope": "61Ni", "quadrupole_coupling_size_MHz": 8.17, "highest_NQR_line_MHz": 4.32}, "Fe": {"Vzz_1e21_V_per_m2": -2.6, "asymmetry": 0.81}, "O1": {"Vzz_1e21_V_per_m2": 9.54, "asymmetry": 0.03, "Vzz_axis": "along c (towards a neighbouring Fe)", "isotope": "17O", "quadrupole_coupling_size_MHz": 5.91, "highest_NQR_line_MHz": 1.77}, "O2": {"Vzz_1e21_V_per_m2": 3.93, "asymmetry": 0.36, "Vzz_axis": "at right angles to c (towards a neighbouring Ni)", "isotope": "17O", "quadrupole_coupling_size_MHz": 2.43, "highest_NQR_line_MHz": 0.713}, "O3": {"Vzz_1e21_V_per_m2": -9.81, "asymmetry": 0.67, "Vzz_axis": "at right angles to c", "isotope": "17O", "quadrupole_coupling_size_MHz": 6.07, "highest_NQR_line_MHz": 1.7}}}, "structure": {"cell": {"a": 4.025, "c": 15.767}, "sites": [["Sr", "2a", 0, 0, 0], ["Ni", "4d", 0, 0.5, 0.25], ["Fe", "4e", 0, 0, 0.3832], ["O", "2b", 0, 0, 0.5], ["O", "4e", 0, 0, 0.2601], ["O", "8g", 0, 0.5, 0.1229]], "relaxed_in": "r²SCAN+U (U = 2.4 eV on Ni and 2.5 eV on Fe)", "starting_structure": "a calculated one from the Alexandria database"}, "ground_state": {"method": "r²SCAN+U", "program": "our DFT code", "energy_above_hull_meV_per_atom": 90, "magnetic_order": "antiferromagnetic"}, "notes_on_the_results": {"notes": ["By Löwdin's projections, O1's p orbital along the axis of Vzz holds 1.54 electrons, and the two across it 1.75 each on average; O2's p orbital along the axis of Vzz holds 1.66 electrons, and the two across it 1.74 each on average; O3's p orbital along the axis of Vzz holds 1.82 electrons, and the two across it 1.62 each on average. These counts move charge from anions to cations, so they compare only between sites with like neighbours, and to about 0.03 electron. In our tests such counts followed large changes of a gradient, but not always those of about 10%.", "At Sr, Ni and Fe, a coarser mesh of k-points may change the gradient by up to a quarter, or by 0.04 × 10²¹ V/m² where it is small.", "The gradients are those of the magnetic state, whose order, uneven filling of the orbitals or slight distortion can give a site a gradient or an asymmetry that the structure's symmetry forbids. Where it makes a site's atoms differ, the largest is given. Vzz runs from −9.81 to −8.85 at O3. An NQR line leaves out the hyperfine field of that order, which would split it.", "Where the asymmetry is near 1, Vzz's sign and axis say little.", "The remaining notes are on the crystal's structure and ground state.", "In its magnetic order, a distortion strains the crystal by up to 2.6% and shifts atoms by up to 0.06 Å, which is averaged out in the structure that is given.", "The electrons with a U may settle in several states, and this is the lowest that a search found in this cell.", "The crystal comes out as a metal with its U, which suits insulators: a U favours moments, and an order of charges or orbitals that would open a gap can be missed."]}, "run_times": {"this_property": ["Our DFT code, r²SCAN+U single point with electric field gradients, 2 runs (24 atoms, spin-polarised): 65 s (405 k-points) and 3.2 min (768 k-points) on 16 vCPUs (AMD EPYC).", "Our DFT code, r²SCAN+U single point (24 atoms, 400 k-points, spin-polarised): 1.9 min on 16 vCPUs (AMD EPYC).", "Together these used 98 vCPU-minutes."]}}